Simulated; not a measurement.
{"formula": "Al4Sb3As", "space_group": "P-43m", "property": "spin–orbit splittings at the band edges", "method": {"name": "r²SCAN with spin–orbit coupling", "program": "dft", "known_error": "In our tests on 11 semiconductors with no atom heavier than tellurium, r²SCAN's split-off energies were typically 5% under the measured ones (in Carrier and Wei, arXiv:cond-mat/0403409), while its gaps are usually too narrow, and its spin splittings have had only one test against measurement (Sakano et al., arXiv:1205.3005)."}, "notes": ["The bands, and so the gap, were made self-consistent with spin–orbit coupling, with no atom moved.", "The remaining notes are on the crystal's structure and ground state.", "Without spin–orbit coupling, a narrow gap in r²SCAN+rVV10 of a compound of Sb, Te, Hg or Tl can be too wide as well as too narrow.", "With spin–orbit coupling a gap in r²SCAN+rVV10 is usually too narrow, so it needn't be nearer the real one than the gap without."], "values": {"r²SCAN_gap_without_the_coupling_eV": 1.17, "r²SCAN_gap_with_the_coupling_eV": 0.99, "valence_top_at": "Γ", "conduction_bottom_at": "R", "valence_split_off_energy_eV": 0.59, "valence_spin_splitting_meV": 0, "conduction_spin_splitting_meV": 0, "conduction_spin_splitting_coefficient_α_eV_Å": "under 0.05"}, "structure": {"cell": {"a": 6.035}, "sites": [["Al", "4e", 0.2402, 0.2402, 0.2402], ["Sb", "3c", 0, 0.5, 0.5], ["As", "1a", 0, 0, 0]], "relaxed_in": "r²SCAN+rVV10", "starting_structure": "an ordered model of a disordered alloy, made by putting other elements into a structure from the Materials Project or the Crystallography Open Database and relaxing it with the learned potential PET-OMat"}, "ground_state": {"method": "r²SCAN+rVV10", "program": "dft", "energy_above_hull_meV_per_atom": 25, "magnetic_order": "none"}, "notes_on_the_results": {"notes": ["Without the coupling, the valence edge at Γ is a threefold level. With it, the edge there is fourfold, counting spins, and a twofold level lies 590 meV lower, which is the split-off energy.", "Without the coupling, the conduction edge isn't a threefold level that lies clear of the other bands, so it gets no split-off energy.", "Spins at the valence edge: the band's two branches lie within 1 meV of each other. At Γ the level is fourfold, or nearly, so no one linear coefficient describes it.", "Spins at the conduction edge: the band's two branches lie within 1 meV of each other. Near R they have no splitting that is linear in k, or one with a coefficient under 0.05 eV Å."]}, "run_times": {"this_property": ["r²SCAN single point, 2 runs (8 atoms): 6 s (54 k-points) and 7 s (256 k-points) on 4 vCPUs (AMD EPYC).", "r²SCAN single point with band energies, 2 runs (8 atoms, 54 k-points): 5 s (bands at 4 k-points) and 6 s (bands at 19 k-points) on 4 vCPUs (AMD EPYC).", "r²SCAN+SOC single point with band energies (8 atoms, 54 k-points, with a search for the band edges over many further k-points): 14 s on 16 vCPUs (AMD EPYC).", "Together these used 5.3 vCPU-minutes."]}}